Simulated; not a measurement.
{"formula": "Ca3Mn2O7", "space_group": "Cmc2_1", "property": "band gap", "method": {"name": "HSE06, without phonons or spin–orbit coupling", "program": "dft", "known_error": "In our tests on 44 magnetic insulators of 3d metals, HSE06 missed the measured gap, mostly an edge of absorption, by 0.7 eV on average, and was usually too wide."}, "notes": ["Excitations within a partly filled d shell can absorb light far below this gap.", "Coordinates of k are in the reciprocal axes of the conventional cell.", "The remaining notes are on the crystal's structure and ground state.", "r²SCAN+U can choose the wrong magnetic order, or give one to a crystal that really has none."], "structure": {"cell": {"a": 19.328, "b": 5.244, "c": 5.243}, "sites": [["Ca", "4a", 0, 0.253, 0], ["Ca", "8b", 0.1866, 0.2562, 0.9436], ["Mn", "8b", 0.098, 0.2492, 0.4688], ["O", "4a", 0, 0.1929, 0.46], ["O", "8b", 0.0866, 0.4618, 0.7574], ["O", "8b", 0.108, 0.0373, 0.1822], ["O", "8b", 0.1955, 0.2913, 0.4743]], "relaxed_in": "r²SCAN+U (U = 1.7 eV on Mn)", "starting_structure": "a measured one from the Crystallography Open Database"}, "values": {"band_gap_eV": 2.67, "gap_type": "indirect, but nearly direct", "valence_top_at": "Γ", "conduction_bottom_at": "zone-boundary point k = (1, 0, 0)", "least_direct_gap_eV": 2.68, "least_direct_gap_at": "Γ", "sizes_of_the_largest_moments_within_atomic_spheres_μB": {"Mn": 2.55}}, "measured": ["Measured: band gap 1.29 eV (polycrystal, 295 K, diffuse reflectance)."], "ground_state": {"method": "r²SCAN+U", "program": "dft", "energy_above_hull_meV_per_atom": 5, "band_gap_eV": 1.58, "magnetic_order": "antiferromagnetic"}, "run_times": {"this_property": ["HSE06 single point with band energies (24 atoms, 32 k-points, bands at 2 k-points, spin-polarised): 83 s on 16 vCPUs (AMD EPYC)."]}}